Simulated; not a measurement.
{"formula": "La3Ni2Cu2Si4", "space_group": "Immm", "property": "electric field gradients and quadrupole couplings", "method": {"name": "r²SCAN", "program": "dft", "known_error": "In our tests on 74 crystals, 83 quadrupole couplings of various elements lay typically 10% from the measured ones, and within 25% four times in five, though small ones can be far off."}, "notes": ["The gradients are for atoms at rest. Vzz is the tensor's principal value of largest size. A coupling is the size of eQVzz/h, for the isotope's tabulated quadrupole moment Q (Stone, IAEA, INDC(NDS)-0833, 2021). A site's number counts its element's sites in the structure's order."], "caution": "Some of these results are doubtful; see the notes after them.", "values": {"sites": {"La1": {"Vzz_1e21_V_per_m2": 4.84, "asymmetry": 0.22, "isotope": "139La", "quadrupole_coupling_size_MHz": 24.1, "highest_NQR_line_MHz": 5.14}, "La2": {"Vzz_1e21_V_per_m2": 4.68, "asymmetry": 0.73, "isotope": "139La", "quadrupole_coupling_size_MHz": 23.3, "highest_NQR_line_MHz": 4.71}, "Ni": {"Vzz_1e21_V_per_m2": null}, "Cu": {"Vzz_1e21_V_per_m2": 6.78, "asymmetry": 0.35, "Vzz_axis": "along b", "isotope": "63Cu", "quadrupole_coupling_size_MHz": 36.1, "highest_NQR_line_MHz": 18.4}, "Si1": {"Vzz_1e21_V_per_m2": 2.47, "asymmetry": 0.04}, "Si2": {"Vzz_1e21_V_per_m2": 0.65, "asymmetry": 0.53}}}, "structure": {"cell": {"a": 4.151, "b": 4.237, "c": 23.679}, "sites": [["La", "2a", 0, 0, 0], ["La", "4j", 0.5, 0, 0.1527], ["Ni", "4i", 0, 0, 0.2486], ["Cu", "4j", 0.5, 0, 0.4003], ["Si", "4i", 0, 0, 0.4486], ["Si", "4j", 0.5, 0, 0.2967]], "relaxed_in": "r²SCAN", "starting_structure": "a calculated one from the Open Quantum Materials Database"}, "ground_state": {"method": "r²SCAN", "program": "dft", "energy_above_hull_meV_per_atom": 3, "magnetic_order": "none"}, "notes_on_the_results": {"notes": ["In 10²¹ V/m², Vzz comes out as +0.05 (asymmetry 0.68) at Ni. That isn't given as a value, since it changes much with the k-points.", "By Löwdin's projections, Cu's d orbitals hold 9.68 electrons, and dxy + dx²−y² − (dxz + dyz)/2 − dz² is −0.04, with z along the axis of Vzz. These counts move charge from anions to cations, so they compare only between sites with like neighbours, and to about 0.03 electron. A positive imbalance makes Vzz more positive, but uneven p orbitals, which aren't counted, often outweigh it.", "At La1, La2, Si1 and Si2, a coarser mesh of k-points may change the gradient by up to a quarter, or by 0.04 × 10²¹ V/m² where it is small."]}, "run_times": {"this_property": ["r²SCAN single point with electric field gradients, 2 runs (11 atoms): 12 s (480 k-points) and 20 s (880 k-points) on 16 vCPUs (AMD EPYC).", "r²SCAN single point (11 atoms, 480 k-points): 14 s on 16 vCPUs (AMD EPYC).", "Together these used 12 vCPU-minutes."]}}